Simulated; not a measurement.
{"formula": "PuCuIn5", "space_group": "P4/mmm", "property": "plasma frequency and Fermi velocity", "method": {"name": "r²SCAN", "program": "The DFT code and BoltzTraP2 26.3.1", "known_error": "In our tests on 28 metals, its plasma frequencies missed the measured ones by 13% in the median and were mostly too high, most of all in the magnets Fe and FeSn, at 1.7 and 2.6 times the measured."}, "notes": ["BoltzTraP2 interpolated the bands from 1221 irreducible k-points. The sums over the Fermi surface are at 300 K, without spin–orbit coupling. The plasma frequency is Drude's, unscreened. All electrons are taken to have one mean free path λ, which isn't calculated. Correlations that make electrons heavier are left out.", "In reality an actinide's 5f bands are much changed by spin–orbit coupling and by correlation, which are left out, so these figures are only a rough guide wherever those bands reach the Fermi level.", "These are the figures of the magnetic order that is given, and can change much with that order.", "The remaining notes are on the crystal's structure and ground state.", "A partly filled 5f shell has several states in r²SCAN, and a calculation can end in one that is up to 0.1 eV per atom above the lowest, with another gap and another ranking of the magnetic orders. In our tests, r²SCAN's volumes for metals with moments on plutonium ran from 6% too small to 10% too large.", "The ground state's moments on plutonium are the spins alone, without the orbital moments that spin–orbit coupling brings. The real moments on plutonium, and their order, may be quite different, and in many such metals they vanish.", "DFT can miss strong correlation in the 5f bands of plutonium, so the real states at the Fermi level may be quite different.", "r²SCAN can give a metal moments that are too large, or that the real one lacks, and can choose the wrong order."], "values": {"plasma_frequency_eV": 3.34, "rms_fermi_velocity_1e5_m_per_s": 4.2, "resistivity_times_mean_free_path_1e-16_ohm_m2": 23.2, "lowest_plasma_frequency_eV": 2.05, "highest_plasma_frequency_eV": 3.82, "resistivity_times_mean_free_path_along_best_axis_1e-16_ohm_m2": 18.2, "resistivity_times_mean_free_path_along_worst_axis_1e-16_ohm_m2": 50.7}, "structure": {"cell": {"a": 4.688, "c": 7.411}, "sites": [["Pu", "1a", 0, 0, 0], ["Cu", "1b", 0, 0, 0.5], ["In", "1c", 0.5, 0.5, 0], ["In", "4i", 0, 0.5, 0.3002]], "relaxed_in": "r²SCAN", "starting_structure": "a calculated one from the Alexandria database"}, "ground_state": {"method": "r²SCAN", "program": "dft", "energy_above_hull_meV_per_atom": 9, "magnetic_order": "antiferromagnetic"}, "notes_on_the_results": {"notes": ["The plasma frequency is 3.82 eV in the ab plane and 2.05 along c, with a root mean square of 3.34. On their own k-mesh, these sums have 0.56 states per eV and atom at the Fermi level.", "The resistivity times λ is 18.2 × 10⁻¹⁶ Ω m² in the ab plane and 50.7 along c, with a harmonic mean of 23.2."]}, "run_times": {"this_property": ["r²SCAN single point with band energies, 10 runs (14 atoms, 288 k-points, spin-polarised): from 30 s (bands at 30 k-points) to 7.1 min (bands at 611 k-points) on 16 vCPUs, summing to 29 min.", "BoltzTraP2, band interpolation and Boltzmann transport, 5 runs (14 atoms, 16 bands): from 5 s (30 irreducible k-points) to 14 s (1,221 irreducible k-points) on 4 vCPUs (AMD EPYC), summing to 41 s.", "Together these used 7.7 vCPU-hours."]}}